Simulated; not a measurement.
{"film": "amorphous In–Zn oxide (In:Zn = 1:3)", "defect": "one H in an oxygen vacancy", "method": "Plane-wave PAW DFT in VASP 6.6.1, with the potentials In_d, Ga_d_GW, Zn, O and H, at 450 eV, in a periodic amorphous cell of about 72 metal atoms, made self-consistent at the one k-point (¼, ¼, ¼). Each run begins with a rough one in PBEsol, which in a charged cell gives a BRMIX warning, as it starts from neutral atoms. Every run is a single point at a structure that r²SCAN relaxed in our DFT code, in a cell that a learned potential had quenched. A defect's structure is a minimum from a search about one site. It needn't be the lowest there, nor its charge the stable one. The cell has one defect for about 100 O, and a uniform background cancels any charge. Its O are matched to the perfect film's by the least movement, which also names any vacant site, and a distance from the defect is from the nearest of that site and its H. r²SCAN and LAK are meta-GGAs, and HSE06 is a screened hybrid. A quadrupole coupling, as NMR sees it, is C_Q = eQV_zz/h, where V_zz is the largest principal value in size of the electric field gradient at the nucleus, with the atoms at rest and no spin. η is that tensor's asymmetry, from 0 to 1, and near 1 the sign of C_Q means little. Q is 2.85783 for ²H, −25.58 for ¹⁷O, 772 for ¹¹⁵In, 107 for ⁷¹Ga and 122 for ⁶⁷Zn, in mb (Pyykkö, Mol. Phys. 116, 1328, 2018), the last good to 8%. The cores are frozen, so their polarisation is left out. The atoms described are any H, any hydroxyl's O, the nearest metal to any H on metal and, where electrons are trapped, the nearby metal or pair of metals whose spheres gain most s electrons in r²SCAN. Beside an H, those must also match the metals that hold the electrons in our DFT code. If that leaves no O or no metal, the most changed one is added, which is that within 4 Å whose 1s level the defect moves most, up or down. In, Ga and Zn count as bonded to O within 2.65, 2.35 and 2.5 Å, and to H within 2.45, 2.2 and 2.25, and H to O within 1.3.", "film's_making": "The film is modelled by 7 cubic, periodic and stoichiometric cells of 153 atoms, with no surface and no hydrogen of their own. A learned potential cooled each from a melt, at 30 K/ps from 1,900 to 700 K, at no pressure. Most compositions were cooled more slowly, but those like this one then tend to crystallise. 3 more of this film's cells were dropped for beginning to crystallise. r²SCAN relaxed the cells to zero pressure, though a cube keeps a shear stress of about 1 GPa, and aged them: it put a vacancy (neutral, and +2) or a proton at each O, or a hydride beside each metal atom, relaxed, undid that and relaxed again, and kept any form that was over 0.04 eV lower with no O–O or metal–metal bond. A wider search can still find lower ones. A sputtered or ALD film isn't made so, and its structure may differ.", "known_errors": "Against PySCF's r²SCAN with all electrons in 11 small molecules, the gradients at In, Ga and Zn were on average 10 to 12% too small with the usual potentials, and 2 to 4% with semicore ones, which free the next s and p shells. With either they were about 4% too small at O, and 3% too large at H. In four cells of amorphous InGaZnO₄, semicore potentials raised In's by 10%, Ga's by 9% and Zn's by 4%. No value here is corrected for that. In five defects' cells with the usual potentials, a cutoff of 600 eV or four k-points moved an element's in r²SCAN by under 1% on average. No larger cell was tried, and no second code has repeated a film.", "lab_check": "Against seven measured couplings of Zn, Ga and O in crystalline oxides and hydroxides, r²SCAN's median miss was 20%, which misses our bar of 15%, LAK's 20% and HSE06's 18%. r²SCAN's were 20 to 26% too small at three Ga, 43% at the one Zn, and up to 17% too large at three O. With semicore potentials, which we tried afterwards, its median miss was 18%. We found none at In or H, or in a film.", "series": "Quadrupole couplings: single H atoms in oxygen vacancies in amorphous In–Zn oxide (In:Zn = 1:3)", "cell": {"name": "cell 5, site 138", "atoms_with_no_defect": "In18 Zn54 O81", "side_Å": 12.4, "film's_density_g/cm³": 6.03}, "charge": "−1", "hydrogen_is": "H on metal", "metals_about_the_vacant_site_in_the_perfect_film": "In3Zn", "atoms_within_4_Å_of_the_defect_or_described_below,_by_their_numbers_in_this_cell,_xyz_in_Å": "the vacant site: -0.45 0.82 -1.52; H 152: 0.00 0.00 0.00; In 1: -1.20 -1.21 0.29; Zn 35: -0.39 0.62 -3.30; In 10: 1.05 1.94 -1.40; Zn 25: -1.86 2.28 -1.51; O 109: -2.84 0.93 -0.44; In 12: 0.15 1.26 2.45; O 106: 0.87 -0.87 -3.31; O 142: 2.64 1.15 -0.26; O 147: 1.38 -0.41 2.53; O 104: -0.80 2.55 1.17; O 73: -0.60 -2.11 2.05; O 90: -1.96 -0.34 -4.06; O 123: -1.83 -2.18 -1.55; O 101: 0.63 -3.16 -0.50; O 91: -1.83 0.41 2.73; O 87: -2.64 2.59 -3.29; O 146: 0.06 2.19 -4.52; Zn 55: 1.27 -2.44 1.95; O 80: -1.51 4.27 -1.15; In 16: 0.06 -2.67 -2.52; In 11: -2.82 1.90 1.47; O 139: -3.15 -1.77 0.91; O 127: 2.48 2.82 -2.92; O 120: 1.61 3.84 -0.39; Zn 52: -0.20 4.17 0.33", "about_this_form": ["A wider search in r²SCAN has since found a lower form at this site and charge.", "In r²SCAN this form's highest filled level lies over the conduction edge or within 0.3 eV of it, so in a larger cell the band may take its electrons.", "Its H is bonded as at charge +1, and metals nearby trap the two further electrons. Except in Ga-rich films with no In, such forms nearly always lie over their site's form at +1 in HSE06, even with the Fermi level at the conduction edge.", "The film doesn't go back once this defect is undone, so its changes include a lasting rearrangement."], "nuclei": [{"nucleus": "²H of atom 152", "is": "an H on metal", "neighbours_(and_how_many_O_each_metal_has)": "In at 1.73 Å (3 O); nearest O at 2.89 and 2.91 Å", "C_Q_MHz": {"r²SCAN": 0.062, "LAK": 0.065, "HSE06": 0.062}, "η": {"r²SCAN": 0.1, "LAK": 0.1, "HSE06": 0.1}}, {"nucleus": "¹⁷O of atom 73", "is": "the most changed O within 4 Å", "neighbours_(and_how_many_O_each_metal_has)": "Zn at 1.91 Å (4 O), Zn at 2.02 Å (5 O), In at 2.07 Å (3 O)", "from_the_defect_Å": 3.0, "in_the_perfect_film": "In at 2.08 Å (5 O), In at 2.11 Å (5 O), Zn at 2.15 Å (4 O), In at 2.35 Å (6 O)", "moved_from_there_Å": 2.16, "in_the_perfect_film_in_r²SCAN": {"C_Q_MHz": 2.1, "η": 0.75}, "C_Q_MHz": {"r²SCAN": 5.52, "LAK": 5.37, "HSE06": 5.86}, "η": {"r²SCAN": 0.3, "LAK": 0.3, "HSE06": 0.32}}, {"nucleus": "¹¹⁵In of atom 1", "is": "the nearest metal to an H on metal", "neighbours": "O at 2.07, 2.12 and 2.17 Å; H at 1.73 Å; nearest metal Zn at 3.23 Å", "from_the_defect_Å": 1.73, "in_the_perfect_film": "O at 2.08, 2.08, 2.14, 2.17 and 2.24 Å; nearest metal In at 3.06 Å", "moved_from_there_Å": 0.89, "in_the_perfect_film_in_r²SCAN": {"C_Q_MHz": -135, "η": 0.95}, "C_Q_MHz": {"r²SCAN": 468, "LAK": 462, "HSE06": 487}, "η": {"r²SCAN": 0.83, "LAK": 0.82, "HSE06": 0.82}}, {"nucleus": "¹¹⁵In of atom 10", "is": "a metal with a share of the trapped electrons", "neighbours": "O at 2.11, 2.22 and 2.27 Å; nearest metal Zn at 2.72 Å", "from_the_defect_Å": 1.88, "in_the_perfect_film": "O at 2.08, 2.11, 2.13, 2.19 and 2.22 Å; nearest metal In at 3.06 Å", "moved_from_there_Å": 2.32, "s_electrons_gained_in_r²SCAN": 0.2, "in_the_perfect_film_in_r²SCAN": {"C_Q_MHz": -154, "η": 0.32}, "C_Q_MHz": {"r²SCAN": -428, "LAK": -441, "HSE06": -455}, "η": {"r²SCAN": 0.32, "LAK": 0.31, "HSE06": 0.33}}], "other_atoms_within_4_Å": {"columns": "the atom (and its neighbours), its distance from the defect in Å, C_Q in MHz in the perfect film in r²SCAN, the same here in r²SCAN, LAK and HSE06, and η here in r²SCAN", "rows": ["Zn 35 (3 O, was 4 O) 1.80 15.1 19.8 19.8 20.2 0.34", "Zn 25 (3 O, was 4 O) 2.02 -15.8 20.7 20.4 20.9 0.77", "O 109 (In2Zn, was In3Zn) 2.62 -2.05 3.80 3.52 4.01 0.70", "In 12 (5 O, was 6 O) 2.76 -348 -251 -250 -266 0.53", "O 106 (InZn2, was In2Zn2) 2.80 2.38 3.97 3.68 4.12 0.20", "O 142 (In2Zn, was In2Zn2) 2.89 -2.71 4.34 4.01 4.54 0.57", "O 147 (In2Zn2) 2.91 1.97 2.47 2.40 2.57 0.90", "O 104 (In2Zn) 2.92 4.67 4.30 3.98 4.54 0.31", "O 90 (Zn4) 3.17 2.46 1.82 1.70 1.91 0.43", "O 123 (In2Zn2) 3.24 -2.11 2.05 1.92 2.17 0.81", "O 101 (In2Zn) 3.26 -3.05 2.54 -2.44 2.69 0.97", "O 91 (In2Zn2) 3.31 2.43 3.10 2.99 3.16 0.19", "O 87 (Zn4) 3.32 1.97 1.85 1.77 1.91 0.80", "O 146 (Zn4) 3.33 -2.34 -2.10 -2.06 -2.11 0.69", "Zn 55 (4 O) 3.37 -24.6 -32.7 -33.1 -34.5 0.21", "O 80 (InZn3) 3.62 -1.80 1.85 1.79 1.90 0.58", "In 16 (5 O) 3.67 294 194 189 203 0.41", "In 11 (6 O) 3.70 133 141 138 147 0.77", "O 139 (In2Zn2) 3.73 2.49 -1.97 -1.85 -2.06 0.47", "O 127 (In2Zn2, was InZn2) 3.82 -4.88 1.73 1.63 1.80 0.49", "O 120 (InZn3, was Zn4) 3.83 1.12 1.90 1.84 1.89 0.26", "Zn 52 (4 O) 3.83 23.9 -13.0 -13.2 -13.5 0.88"]}, "run_times": ["r²SCAN ground state, with core levels and field gradients, in VASP, 2 runs (153 atoms): 424 to 571 s each on 16 vCPUs (AMD EPYC).", "LAK ground state, with core levels and field gradients, in VASP (153 atoms): 483 s on 16 vCPUs (Intel Xeon).", "HSE06 ground state, with core levels and field gradients, in VASP (153 atoms): 1,722 s on 16 vCPUs (Intel Xeon)."]}